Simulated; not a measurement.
{"material": "amorphous Zr₈₃W₁₇ oxide", "nominal_atomic_percent": {"O": 68.45, "W": 5.36, "Zr": 26.18}, "how_its_cells_were_made": "The learned potential PET-MAD-S 1.6 cooled 6 melts of about 99 atoms (starting temperature 3300 to 4000 K) at 73 to 88 K/ps, with its pressure corrected to DFT's, to 45% of their starting temperature, and then to 300 K in a few ps. VASP, in r²SCAN+rVV10 without spin, then relaxed each glass's atoms and volume at 0 K. Springs kept the hot anions from pairing. So fast a quench leaves more disorder than a real glass has, and the composition may really crystallise or unmix.", "cell": "Number 2 of 6. One cell's values scatter about the glass's.", "atoms_in_the_cell": {"O": 70, "W": 6, "Zr": 26}, "structure": {"method": "A learned potential's quench, last relaxed in r²SCAN+rVV10 by our DFT code.", "cubic_cell_side_angstrom": 11.183, "positions_angstrom": {"O": [[7.11, 9.58, 2.92], [8.77, 1.61, 9.68], [3.66, 8.64, 10.83], [7.81, 3.95, 5.74], [6.74, 9.15, 11.1], [10.38, 3.19, 0.7], [1.12, 7.43, 2.19], [8.47, 2.59, 2.61], [3.7, 4.31, 3.33], [0.7, 2.24, 2.79], [1.93, 5.71, 5.13], [4.44, 6.01, 9.56], [7.53, 6.97, 6.93], [9.34, 5.14, 8.36], [10.76, 10.63, 8.59], [4.48, 3.67, 0.1], [6.71, 4.73, 8.04], [4.32, 0.11, 6.38], [9.27, 10.42, 6.74], [8.42, 1.59, 6.82], [10.2, 3.15, 4.65], [1.09, 11.04, 6.11], [1.36, 6.06, 10.18], [10.47, 0.67, 0.53], [9.75, 0.64, 4.55], [6.18, 6.96, 4.6], [9.24, 5.43, 2.06], [4.33, 11.15, 9.57], [9.57, 9.6, 2.65], [7.81, 0.01, 1.03], [1.46, 9.66, 0.89], [0.63, 5.0, 7.62], [0.36, 5.05, 3.45], [5.1, 10.97, 0.81], [7.85, 4.1, 0.31], [7.2, 9.34, 5.91], [7.15, 0.63, 4.28], [9.86, 8.05, 7.97], [0.56, 8.37, 9.96], [8.02, 7.47, 1.55], [4.22, 10.54, 3.42], [4.28, 6.63, 6.9], [5.18, 2.09, 2.57], [10.29, 8.99, 4.96], [1.12, 2.92, 6.03], [1.33, 3.2, 10.17], [6.82, 6.44, 10.85], [3.09, 6.18, 0.95], [9.69, 5.72, 5.87], [2.01, 3.87, 1.42], [2.68, 1.45, 4.48], [1.66, 8.73, 4.8], [4.79, 2.76, 7.24], [9.71, 6.3, 10.59], [6.19, 4.97, 2.63], [1.17, 10.83, 3.49], [3.95, 8.91, 5.77], [10.75, 1.92, 8.02], [3.76, 6.77, 3.74], [2.71, 1.48, 8.2], [8.07, 10.5, 9.07], [9.51, 9.26, 0.12], [3.05, 4.16, 8.58], [6.67, 1.89, 0.07], [1.54, 0.43, 10.37], [2.77, 1.21, 1.26], [5.14, 4.65, 5.5], [6.2, 1.0, 8.5], [6.05, 8.48, 8.36], [1.17, 7.78, 7.36]], "W": [[4.47, 1.11, 7.84], [8.12, 9.27, 1.25], [9.34, 0.81, 8.15], [8.21, 5.27, 7.0], [8.39, 5.87, 0.49], [5.16, 5.58, 4.0]], "Zr": [[6.41, 0.09, 10.32], [8.13, 8.98, 7.78], [0.51, 1.41, 4.68], [1.4, 3.02, 8.11], [4.76, 4.8, 7.72], [0.01, 9.45, 6.75], [5.36, 7.65, 10.09], [0.94, 1.99, 0.54], [3.09, 2.44, 2.81], [8.78, 1.89, 0.54], [2.89, 10.55, 4.89], [8.32, 2.22, 4.78], [2.83, 4.66, 10.65], [5.99, 3.42, 1.19], [2.57, 7.34, 5.98], [1.89, 7.7, 0.24], [8.55, 10.15, 4.49], [0.34, 9.11, 3.19], [5.67, 8.07, 6.24], [11.1, 6.57, 8.81], [0.02, 10.24, 10.55], [2.18, 5.65, 2.76], [0.21, 4.72, 5.57], [3.2, 10.75, 0.07], [10.26, 3.77, 2.61], [5.85, 0.09, 2.69]]}}, "density": {"method": "The volume that VASP's r²SCAN+rVV10 gave after the learned potential's quench.", "known_error": "It was 4% from the measured density (root mean square) in 45 oxide glasses and dense films.", "g_per_cm3": 5.46}, "thermal_conductivity": {"method": "Calculated by the harmonic theory of Allen and Feldman, in r²SCAN+rVV10 without spin, by our plane-wave PAW DFT code. That relaxed the cell's atoms again at its volume, to 0.003 eV/Å, and found its force constants by perturbation theory, at 500 eV and Γ. They were interpolated to 4×4×4 wavevectors, with the long-ranged forces of the Born charges. A mode's diffusivity sums its couplings to the others by the heat flux, and we gave that sum's delta function a Gaussian's standard deviation of 1.1 meV, which is four spacings of the lower half of the modes. The modes have Bose–Einstein statistics, and the structure is frozen at every temperature. Anharmonicity, the long free paths of sound waves, any electrons' heat and a film's interfaces are left out.", "known_error": "It usually reads low, and it failed its check on films. For about 55 bulk oxide glasses at room temperature, it gave a median 0.8 of the measured value, and 0.65 to 1.1 for eight in ten. About a quarter of those were measured as diffusivities, which we multiplied by our own heat capacities. For 19 oxide and nitride films the median was 0.8 too, but that range was 0.5 to 1.6, and it predicted the changes between one laboratory's films no better than assuming none. In–Zn and In–Ga–Zn oxides read 0.45 to 0.75, and no oxide of Hf or Zr could be checked. Other temperatures are nearly unchecked, and the cold values can be much lower still, as Si₃N₄'s was at 100 K.", "at_300_k_w_per_m_k": 0.847, "along_x_y_and_z_at_300_k_w_per_m_k": [0.87, 0.89, 0.78], "by_temperature_w_per_m_k": {"100 K": 0.408, "150 K": 0.576, "200 K": 0.697, "250 K": 0.784, "300 K": 0.847, "400 K": 0.925, "500 K": 0.97, "600 K": 0.997}}, "dielectric_response": {"method": "Perturbation theory in r²SCAN+rVV10 by our DFT code, on a shifted 2×2×2 mesh, with the ions' part from the harmonic modes at Γ. One soft mode can dominate that part in a cell.", "known_error": "These weren't themselves checked against measurements. In 356 oxide cells both constants were a median 2% above those of a method in VASP, whose static constant erred by about 25% against measured oxides. That one was 1.6 to 1.8 times too high for five of nine films with much La or Zr, and only 0.4 to 0.6 of the four highest measured constants, those of Nb₂O₅, SrTa₂O₆, LaLuO₃ and a bismuth borate.", "electronic_dielectric_constant": 4.37, "static_dielectric_constant": 18.8, "mean_born_charges_e": {"O": -2.48, "W": 6.18, "Zr": 5.26}}, "run_times": ["r²SCAN+rVV10 relaxation, perturbation theory with a field and Allen–Feldman sums in our DFT code (102 atoms): 579 s on 16 vCPUs (AMD EPYC)."]}